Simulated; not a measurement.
{"formula": "YPd6Cu6", "space_group": "Immm", "property": "plasma frequency and Fermi velocity", "method": {"name": "r²SCAN", "program": "The DFT code and BoltzTraP2 26.3.1", "known_error": "In our tests on 28 metals, its plasma frequencies missed the measured ones by 13% in the median and were mostly too high, most of all in the magnets Fe and FeSn, at 1.7 and 2.6 times the measured."}, "notes": ["BoltzTraP2 interpolated the bands from 1245 irreducible k-points. The sums over the Fermi surface are at 300 K, without spin–orbit coupling. The plasma frequency is Drude's, unscreened. All electrons are taken to have one mean free path λ, which isn't calculated. Correlations that make electrons heavier are left out."], "values": {"plasma_frequency_eV": 4.38, "rms_fermi_velocity_1e5_m_per_s": 5.74, "resistivity_times_mean_free_path_1e-16_ohm_m2": 16.1, "lowest_plasma_frequency_eV": 4.04, "highest_plasma_frequency_eV": 4.67, "resistivity_times_mean_free_path_along_best_axis_1e-16_ohm_m2": 14.0, "resistivity_times_mean_free_path_along_worst_axis_1e-16_ohm_m2": 18.3}, "structure": {"cell": {"a": 4.938, "b": 8.551, "c": 8.751}, "sites": [["Y", "2a", 0, 0, 0], ["Pd", "4g", 0, 0.3428, 0], ["Pd", "4h", 0, 0.311, 0.5], ["Pd", "4i", 0, 0, 0.3468], ["Cu", "4j", 0.5, 0, 0.2373], ["Cu", "8k", 0.25, 0.25, 0.25]], "relaxed_in": "r²SCAN", "starting_structure": "a calculated one from the Alexandria database"}, "ground_state": {"method": "r²SCAN", "program": "dft", "energy_above_hull_meV_per_atom": 2, "magnetic_order": "none"}, "notes_on_the_results": {"notes": ["The plasma frequency is 4.67 eV along a, 4.40 along c and 4.04 along b, with a root mean square of 4.38. On their own k-mesh, these sums have 0.32 states per eV and atom at the Fermi level.", "The resistivity times λ is 14.0 × 10⁻¹⁶ Ω m² along a, 16.5 along c and 18.3 along b, with a harmonic mean of 16.1."]}, "run_times": {"this_property": ["r²SCAN single point with band energies, 8 runs (13 atoms, 256 k-points): from 14 s (bands at 72 k-points) to 33 s (bands at 463 k-points) on 16 vCPUs (AMD EPYC), summing to 3.3 min.", "BoltzTraP2, band interpolation and Boltzmann transport, 4 runs (13 atoms, 6 bands): from 6 s (72 irreducible k-points) to 11 s (1,245 irreducible k-points) on 4 vCPUs (AMD EPYC), summing to 29 s.", "Together these used 54 vCPU-minutes."]}}